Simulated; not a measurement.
{"formula": "CsOs2O6", "space_group": "Fd-3m", "property": "relaxed structure and ground state", "method": {"name": "PBE0", "program": "dft", "in_general": "The crystal is relaxed with density functional theory in a plane-wave PAW code, using PBE0, a hybrid functional with a quarter of exact exchange, with spin. DFT starts from a learned potential's guess (PET-MAD or PET-OMat) where that lies near the starting structure, and from the starting structure too where the guess goes far. A few collinear magnetic orders are tried wherever a moment survives, and the relaxation keeps the starting symmetry unless such an order lowers it. All this is at 0 K, for perfectly ordered crystals, without zero-point energy, spin–orbit coupling, a Hubbard U or long-range dispersion forces. Here r²SCAN relaxes each crystal first and searches its magnetic orders. PBE0 then relaxes it again on a coarser k-mesh, and its energy is corrected to the usual mesh by the change that r²SCAN shows between the two. In HSE06, where we tested it, that leaves an error of about 2 meV per atom in an insulator, and up to 20 in a metal. Where both functionals give a crystal no moments and a gap of over 0.15 eV, and r²SCAN shows that the coarser mesh displaces its structure, that is corrected in the same way."}, "notes": ["PBE0 began from r²SCAN's result, and ran on a coarser k-mesh. Its energy is corrected to the usual mesh by the change that r²SCAN shows between the two, which in a metal leaves it uncertain by 5 to 20 meV per atom."], "caution": "Some of these results are doubtful; see the notes after them.", "structure": {"origin_choice": 2, "cell": {"a": 10.145}, "sites": [["Cs", "8a", 0.125, 0.125, 0.125], ["Os", "16d", 0.5, 0.5, 0.5], ["O", "48f", 0.436, 0.125, 0.125]], "relaxed_in": "PBE0", "starting_structure": "a calculated one from the Materials Project", "before_relaxation": {"space_group": "Fd-3m", "origin_choice": 2, "cell": {"a": 10.191}, "sites": [["Cs", "8a", 0.125, 0.125, 0.125], ["Os", "16d", 0.5, 0.5, 0.5], ["O", "48f", 0.436, 0.125, 0.125]]}}, "values": {"volume_Å3_per_atom": 14.5, "density_g_per_cm3": 7.75, "formation_energy_eV_per_atom": -1.12, "band_gap_eV": 0.0, "magnetic_order": "antiferromagnetic", "net_spin_moment_μB_per_formula_unit": 0.0, "largest_atomic_spin_moment_μB": 1.0}, "notes_on_the_results": {"notes": ["Relaxed CsOs₂O₆: space group Fd-3m, 18 atoms in the primitive cell, 14.50 Å³ per atom, 7.75 g/cm³", "Neighbours: Cs has 18 O (6 at 3.16 and 12 at 3.64 Å). Os has 6 O at 1.91 Å [OsO₆ octahedron]. O has 2 Os at 1.91 Å (140° apart) and 3 Cs (1 at 3.16 and 2 at 3.64 Å). The shortest Os–Os distance is 3.59 Å.", "Formation energy: −1.120 eV per atom, from bcc Cs (space group Im-3m), hcp Os (space group P6_3/mmc) and O₂ molecules.", "Magnetism: undecided, since PBE0 can't rank its best parallel and opposed orders. The results here are for the one that is antiferromagnetic, with no net moment. Spins are opposed in 2/3 of the Os–Os pairs at 3.59 Å. The spins form (210) layers 1.1 Å apart, two up and two down. The pairs that O bridges at over 140° are Os–O–Os at 3.59 Å (140°), 2/3 opposed. The moments within atomic spheres, whose radii are about 0.4 of each atom's shortest bond and so grow with it, are Os ±1.00; O ±0.03 and 0.00 μB. r²SCAN searched the magnetic orders from six collinear starts, and its best with opposed spins was then relaxed in PBE0, as were parallel spins. In PBE0 it lies 56 meV per Os below them, give or take 90 on these k-meshes, which is too little to rank them. The order that can't be ranked against this one has a net moment. In r²SCAN itself, the best order with opposed spins lies 52 meV per Os below parallel spins.", "This state shifts atoms by up to 0.05 Å, which is averaged out in the structure above.", "r²SCAN had relaxed the crystal to 14.55 Å³ per atom.", "Band gap (PBE0): none, so it is a metal."]}, "run_times": {"this_calculation": ["r²SCAN single point, 11 runs: from 13 s (18 atoms, 4×4×4 k-mesh, light settings) to 82 s (36 atoms, 16 k-points, spin-polarised) on 4 vCPUs, summing to 6.3 min.", "r²SCAN single point, 7 runs (36 atoms, spin-polarised): from 7 s (32 k-points, light settings) to 1.9 min (245 k-points) on 16 vCPUs, summing to 5.1 min.", "r²SCAN relaxation, 5 runs (spin-polarised): from 8 s (18 atoms, 6×6×6 k-mesh, 4 steps) to 33 s (36 atoms, 72 k-points, 7 steps) on 16 vCPUs, summing to 87 s.", "r²SCAN+U single point, 16 runs (18 atoms): from 6 s (4×4×4 k-mesh, light settings) to 43 s (4×4×4 k-mesh, spin-polarised) on 4 vCPUs (Intel Xeon), summing to 5.0 min.", "r²SCAN+U single point, 4 runs (spin-polarised): from 7 s to 26 s (both of those: 18 atoms, 7×7×7 k-mesh) on 16 vCPUs, summing to 51 s.", "r²SCAN+U search for the lowest filling of the orbitals, 2 runs (18 atoms, 2×2×2 k-mesh, spin-polarised, light settings): 17 s to 2.0 min each on 4 vCPUs (Intel Xeon).", "PBE0 single point, 5 runs (36 atoms, 16 k-points, spin-polarised): 8.8 to 31 min each on 32 vCPUs, summing to 1.7 h.", "PBE0 single point, 2 runs (18 atoms, 32 k-points): 25 to 26 s each on 16 vCPUs (AMD EPYC).", "PBEsol+U single point, 10 runs (36 atoms, 4 k-points, spin-polarised): 11 to 30 s each on 4 vCPUs (Intel Xeon), summing to 3.7 min.", "PBEsol+U search for the lowest filling of the orbitals, 2 runs (36 atoms, 4 k-points, spin-polarised, light settings): 2.3 to 8.8 min each on 4 vCPUs (Intel Xeon).", "PBE0 relaxation, 2 runs (36 atoms, 16 k-points, spin-polarised, 5 steps): 26 to 41 min each on 32 vCPUs (Intel Xeon).", "Together these used 93 vCPU-hours."]}}